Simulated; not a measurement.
{"formula": "Ca4BiAsN", "space_group": "I4mm", "property": "Bader charges", "method": {"name": "r²SCAN+rVV10, with Bader's analysis of the density", "program": "our DFT code", "known_error": "In our tests on over 100 crystals, our DFT code's and VASP's mean charges of an element differed by 0.01 e in the median, and by about 0.3 e at most, in perchlorates, where our DFT code's match a calculation with all the electrons."}, "notes": ["Sites are numbered by element in the order of the structure's list, and are given only where an element's atoms differ by 0.05 e or more.", "A Bader charge is not an oxidation state: in a salt it's usually smaller, and in an alloy it also counts how the atoms share the space.", "Our own script averages the atoms' charges, and gives any maximum of the density on a bond between two like atoms of a non-metal or metalloid to those atoms.", "Electrons between the atoms, as in an electride, count as an atom's unless the density has a maximum there.", "The values leave out spin–orbit coupling."], "structure": {"cell": {"a": 4.706, "c": 15.676}, "sites": [["Ca", "2a", 0, 0, 0], ["Ca", "2a", 0, 0, 0.323], ["Ca", "4b", 0, 0.5, 0.1523], ["Bi", "2a", 0, 0, 0.7999], ["As", "2a", 0, 0, 0.5209], ["N", "2a", 0, 0, 0.1577]], "relaxed_in": "r²SCAN+rVV10", "starting_structure": "a calculated one from the Open Quantum Materials Database"}, "values": {"mean_charges_e": {"Ca": 1.39, "Bi": -1.75, "As": -1.94, "N": -1.89}, "charges_of_unlike_sites_e": {"Ca1": 1.43, "Ca2": 1.42, "Ca3": 1.36}, "mean_basin_volumes_Å3": {"Ca": 14.3, "Bi": 51.9, "As": 45.9, "N": 18.4}}, "ground_state": {"method": "r²SCAN+rVV10", "program": "our DFT code", "energy_above_hull_meV_per_atom": 96, "magnetic_order": "none"}, "run_times": {"this_property": ["Our DFT code, r²SCAN+rVV10 single point with Bader charges (7 atoms, 512 k-points): 29 s on 4 vCPUs (AMD EPYC)."]}}